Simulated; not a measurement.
{"formula": "Y4NiTe3", "space_group": "Cmmm", "property": "magnetic moments under pressure", "method": {"name": "r²SCAN+rVV10, from cells of slightly less and more volume with the shape and atoms relaxed, at 0 K", "program": "dft", "known_error": "In our tests of r²SCAN on three strongly magnetic metals, the net moment's fall with pressure was within 12% of the measured one in two of them, but three times too small in YFe₂, and in 29 crystals whose d ln m/d ln V was 1 or more, another meta-GGA found no magnetic order in half, and typically differed by a factor of two in the rest."}, "notes": ["The values leave out spin–orbit coupling."], "caution": "The crystal's structure or ground state is in some doubt; see the notes after the results.", "structure": {"cell": {"a": 8.805, "b": 12.128, "c": 4.146}, "sites": [["Y", "4g", 0.2854, 0, 0], ["Y", "4j", 0, 0.2739, 0.5], ["Ni", "2c", 0.5, 0, 0.5], ["Te", "2d", 0, 0, 0.5], ["Te", "4e", 0.25, 0.25, 0]], "relaxed_in": "r²SCAN+rVV10", "starting_structure": "a calculated one from the Alexandria database"}, "values": {"log_moment_slope_with_log_volume": 0.88, "hydrostatic_bulk_modulus_GPa": 62.9}, "ground_state": {"method": "r²SCAN+rVV10", "program": "dft", "energy_above_hull_meV_per_atom": 69, "magnetic_order": "antiferromagnetic"}, "notes_on_the_results": {"notes": ["With 2% less and more volume (steps of 0.02 in ln V), and the shape and atoms relaxed, in the same magnetic order, the pressure changes by +1.31 and −1.20 GPa, which is a bulk modulus of 62.9 GPa. Each 1% of volume changes a by 0.30%, b by 0.36% and c by 0.34%.", "The integral of the spin density's size, which is 0.26 μB per atom, changes by −1.97% when squeezed and by +1.55% when stretched, so d ln m/d ln V is 0.88.", "The remaining notes are on the crystal's structure and ground state.", "Only some starts reach its moments, and DFT often gives such a metal moments that the real one lacks, so this one's may not be real."]}, "run_times": {"this_property": ["r²SCAN+rVV10 relaxation in a fixed cell, 8 runs (16 atoms, 192 k-points, spin-polarised): from 73 s (2 steps) to 3.9 min (4 steps) on 16 vCPUs (Intel Xeon), summing to 16 min."]}}